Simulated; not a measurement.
{"formula": "Ni14PdPt", "space_group": "Amm2", "property": "plasma frequency and Fermi velocity", "method": {"name": "r²SCAN", "program": "The DFT code and BoltzTraP2 26.3.1", "known_error": "In our tests on 28 metals, its plasma frequencies missed the measured ones by 13% in the median and were mostly too high, most of all in the magnets Fe and FeSn, at 1.7 and 2.6 times the measured."}, "notes": ["BoltzTraP2 interpolated the bands from 9933 irreducible k-points. The sums over the Fermi surface are at 300 K, without spin–orbit coupling. The plasma frequency is Drude's, unscreened. All electrons are taken to have one mean free path λ, which isn't calculated. Correlations that make electrons heavier are left out.", "These are the figures of the magnetic order that is given, and can change much with that order.", "The remaining notes are on the crystal's structure and ground state.", "r²SCAN can give a metal moments that are too large, or that the real one lacks, and can choose the wrong order."], "values": {"plasma_frequency_eV": 5.53, "rms_fermi_velocity_1e5_m_per_s": 3.89, "resistivity_times_mean_free_path_1e-16_ohm_m2": 8.11, "lowest_plasma_frequency_eV": 4.83, "highest_plasma_frequency_eV": 5.93, "resistivity_times_mean_free_path_along_best_axis_1e-16_ohm_m2": 6.96, "resistivity_times_mean_free_path_along_worst_axis_1e-16_ohm_m2": 10.9, "spin_polarisation_of_current_percent": 41}, "structure": {"cell": {"a": 8.205, "b": 5.091, "c": 8.66}, "sites": [["Ni", "2a", 0, 0, -0.0002], ["Ni", "2a", 0, 0, 0.5], ["Ni", "4c", 0.243, 0, 0.1657], ["Ni", "4c", 0.2445, 0, 0.6656], ["Ni", "4d", 0, 0.2494, 0.7492], ["Ni", "4e", 0.5, 0.2499, 0.0863], ["Ni", "8f", 0.24, 0.2498, 0.9198], ["Pd", "2b", 0.5, 0, 0.3371], ["Pt", "2b", 0.5, 0, 0.8372]], "relaxed_in": "r²SCAN", "starting_structure": "a calculated one from the Alexandria database"}, "ground_state": {"method": "r²SCAN", "program": "dft", "energy_above_hull_meV_per_atom": 46, "magnetic_order": "ferromagnetic"}, "notes_on_the_results": {"notes": ["The plasma frequency is 5.93 eV along b, 5.76 along c and 4.83 along a, with a root mean square of 5.53.", "The resistivity times λ is 6.96 × 10⁻¹⁶ Ω m² along b, 7.44 along c and 10.9 along a, with a harmonic mean of 8.11.", "The mean plasma frequency is 4.64 eV for the majority spin and 3.00 eV for the minority spin, which add in squares. In these sums the two spins have 0.15 and 0.73 states per eV and atom, with root-mean-square velocities of 7.95 and 2.32 × 10⁵ m/s. With one relaxation time, the current's spin polarisation is 41%, in favour of the majority spin."]}, "run_times": {"this_property": ["r²SCAN single point with band energies, 74 runs (16 atoms, 1,200 k-points, spin-polarised): from 1.9 min to 7.8 min (both of those: bands at 241 k-points) on 16 vCPUs, summing to 5.9 h.", "BoltzTraP2, band interpolation and Boltzmann transport, 4 runs (16 atoms, 33 bands): from 30 s (93 irreducible k-points) to 43 s (1,296 irreducible k-points) on 4 vCPUs (AMD EPYC), summing to 2.4 min.", "BoltzTraP2, band interpolation and Boltzmann transport, 2 runs (16 atoms, 33 bands): 82 s (3,376 irreducible k-points) and 5.8 min (9,933 irreducible k-points) on 32 vCPUs (AMD EPYC).", "Together these used 98 vCPU-hours."]}}